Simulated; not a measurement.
{"material": "ErAs on AlAs(001)", "family": "semiconductors under one contact", "design": {"semiconductor": "AlAs", "face": "(001)", "contact": "ErAs"}, "name": "ErAs on AlAs(001)", "semiconductor": "AlAs", "semiconductor_face": "(001)", "contact": "ErAs", "contact_structure": "rock salt", "contact_space_group": "Fm-3m", "spin": "none, so any magnetic order is left out", "terminating_element": null, "segregated_element": null, "method": "Periodic cells of alternating semiconductor and contact, each with two interfaces and its own orientation of the contact, which takes the strain. The learned potential PET-MAD chose each cell's endings and arrangement. Our DFT code then relaxed all but the semiconductor's middle in r²SCAN (PAW, 480 eV). A barrier joins r²SCAN's Fermi level to the bulk's HSE06 band edges through the electrostatic potential in that middle, with spin–orbit coupling in the valence edge. It and the interface energy are means of the cell's two interfaces. The interface energy is against the bulk semiconductor and the strained contact, whose strain energy is the learned potential's, at the chemical potentials given, which are in the middle of any range that is left free, and against the pure element for any added atoms. That with no reservoir has each cell at the potentials that favour it least, of those that the two crystals allow. A relaxation has settled once its forces are under 0.12 eV/Å and the next step promises under 0.03 eV, or once they are under 0.35 eV/Å and two steps have gained under 0.03 eV.", "check_against_measurements": {"summary": "The calculated electron barriers were compared with 84 published values, for cleanly laid metals and a few silicides on 16 semiconductors, and their difference between two semiconductors under one contact was 0.42 eV off (root mean square), or 0.38 eV without two partly finished cases. Diamond, SiC, GaN and ZnO were then set aside, as their barriers had been 0.6 to 1.2 eV off in separate checks of changing the contact, and on the other eleven it was 0.30 eV off, against 0.58 eV for predicting none, with barriers that were 0.16 eV too low on average, and nearly 0.4 eV on ZnS, ZnTe and CdTe. The difference between two contacts on one III–V crystal was worse than predicting none, and so was that between two nitrides or other such compounds on Si or Ge. On Ge, counting a later comparison, six of the seven contacts that were calculated under 0.35 eV measure 0.49 to 0.60. The ordered alloys, InAs, GaSb, AlSb, AlP, BP, BAs, BeTe, CdSe, the polar faces of CdS, compound contacts on any of these but Si and Ge, hole barriers, interface energies and the effect of changing the face are unchecked.", "properties": {"electron barrier": {"bar": "missed, with an error in a change of 0.42 eV, against a bar of 0.40 and 1.50 for predicting no change, once two partly finished cases are counted", "least_change_taken_as_resolved": "0.45 eV"}}, "failed": {"a barrier's change between two contacts on one III–V crystal": "an error in a change of 0.22 eV, against a bar of 0.40 and 0.17 for predicting no change", "a barrier's change between two nitrides or other such compounds on Si or Ge": "an error in a change of 0.36 eV, against a bar of 0.40 and 0.26 for predicting no change"}}, "known_limit": "Where our DFT code holds a lanthanide's 4f shell in the core, it uses pslibrary's PAW files with an added f projector. That projector was set by agreement with VASP, so a repeat in VASP isn't wholly independent.", "notes": ["arsenic's chemical potential is against its layers as r²SCAN relaxed them, which lie much further apart than in grey arsenic", "the 4f electrons of Er are held in the core, as for a trivalent atom", "every interface is clean and at 0 K; the search lets the outer 3 to 4 Å of each crystal mix, which for a reactive metal can take up most or all of the contact, as that may be only 11 Å thick", "the search is short and can miss the lowest arrangement, and the barriers have no image lowering or band bending", "the k-mesh is shifted to leave out the zone's centre, so states at a band's very edge aren't sampled; a negative barrier means that the Fermi level lies in the band, and its size is rough", "VASP supplied the band edges' small steps from the k-mesh to the true extrema, and the spin–orbit shift", "the learned potential was given Y in place of Er"], "electron_barrier_eV": 1.45, "hole_barrier_eV": 0.54, "hse06_band_gap_eV": 1.99, "interface_energy_J_per_m2": 1.0, "interface_energy_with_no_reservoir_J_per_m2": 1.09, "values_are": "means over the cells", "cells_without_a_result": 0, "barrier_standard_error_eV": 0.12, "barrier_standard_error_is": "from these cells' scatter", "chemical_potentials_against_the_elements_eV": {"Al": -0.63, "As": -0.63, "Er": -2.97}, "cells": [{"contact_face": "(100)", "contact_strains_percent": [-1.2, -1.2], "area_angstrom2": 64.4, "formula": "Al28As48Er20", "electron_barrier_eV": 1.58, "hole_barrier_eV": 0.42, "interface_energy_J_per_m2": 0.88, "k_mesh": [4, 4, 1], "largest_force_eV_per_angstrom": 0.041, "relaxation_settled": true, "thickest_mixed_layer_angstrom": 0.0, "contact_atoms": 40, "contact_atoms_over_3.6_angstrom_from_the_semiconductors": 26, "structure_from_the_learned_potential": {"lattice_angstrom": [[8.028, 0.0, 0.0], [0.0, 8.028, 0.0], [0.012, -4.02, 34.69]], "species": ["Er", "Er", "As", "As", "As", "As", "Er", "Er", "As", "As", "Er", "Er", "Er", "Er", "As", "As", "Al", "Al", "As", "As", "As", "As", "Al", "Al", "Al", "Al", "As", "As", "As", "As", "Al", "Al", "Al", "Al", "As", "As", "As", "As", "Al", "Al", "Al", "Al", "As", "As", "As", "As", "Al", "Al", "Al", "Al", "As", "As", "As", "As", "Al", "Al", "Al", "Al", "As", "As", "As", "As", "Al", "Al", "Al", "Al", "As", "As", "As", "As", "Al", "Al", "As", "As", "As", "As", "Er", "Er", "Er", "Er", "Er", "Er", "Er", "Er", "As", "As", "As", "As", "Er", "Er", "Er", "Er", "As", "As", "As", "As"], "cartesian_positions_angstrom": [[4.004, 6.03, -14.474], [8.018, 6.027, -14.474], [1.998, 4.003, -14.436], [6.008, 4.002, -14.436], [1.994, 0.028, -14.435], [6.011, 0.028, -14.434], [8.017, 2.016, -14.414], [4.003, 2.013, -14.413], [4.006, 6.025, -11.615], [8.02, 6.024, -11.615], [2.0, 7.924, -11.509], [2.0, 4.126, -11.51], [6.013, 4.126, -11.51], [6.014, 7.924, -11.509], [4.006, 2.011, -11.195], [8.02, 2.011, -11.194], [2.017, 2.01, -9.268], [6.032, 2.01, -9.268], [2.006, 7.784, -8.539], [6.021, 4.263, -8.539], [2.007, 4.263, -8.539], [6.02, 7.784, -8.539], [4.012, 7.997, -7.116], [4.014, 4.041, -7.117], [-0.001, 7.997, -7.116], [8.027, 4.041, -7.117], [4.014, 6.018, -5.652], [4.014, 2.006, -5.696], [8.027, 6.018, -5.652], [8.028, 2.006, -5.696], [6.021, 2.007, -4.257], [6.021, 6.021, -4.257], [2.007, 2.007, -4.257], [2.007, 6.021, -4.257], [6.021, 4.014, -2.838], [6.021, 0.0, -2.838], [2.007, 4.014, -2.838], [2.007, 0.0, -2.838], [0.0, 0.0, -1.419], [0.0, 4.014, -1.419], [4.014, 0.0, -1.419], [4.014, 4.014, -1.419], [0.0, 2.007, 0.0], [0.0, 6.021, 0.0], [4.014, 2.007, 0.0], [4.014, 6.021, 0.0], [2.007, 6.021, 1.419], [2.007, 2.007, 1.419], [6.021, 6.021, 1.419], [6.021, 2.007, 1.419], [2.007, 0.0, 2.838], [2.007, 4.014, 2.838], [6.021, 0.0, 2.838], [6.021, 4.014, 2.838], [4.014, 4.014, 4.257], [4.014, 0.0, 4.257], [8.028, 4.014, 4.257], [8.028, 0.0, 4.257], [4.014, 6.013, 5.673], [4.013, 2.013, 5.674], [8.027, 6.027, 5.673], [8.028, 2.0, 5.674], [6.021, 2.007, 7.115], [2.007, 6.021, 7.115], [6.02, 6.022, 7.116], [2.006, 2.008, 7.117], [2.23, 8.026, 8.54], [6.244, 4.013, 8.54], [5.788, 0.001, 8.539], [1.775, 4.015, 8.539], [8.023, 8.022, 9.35], [4.01, 4.004, 9.35], [-0.003, 6.17, 11.39], [4.011, 2.156, 11.385], [4.011, 5.884, 11.394], [8.025, 1.87, 11.389], [2.14, 0.005, 11.502], [6.154, 4.02, 11.502], [5.883, 0.006, 11.502], [1.869, 4.021, 11.502], [4.012, 2.058, 14.372], [4.012, 5.983, 14.383], [-0.001, 1.969, 14.371], [-0.002, 6.072, 14.384], [5.977, 0.007, 14.406], [2.044, 0.007, 14.406], [1.963, 4.022, 14.406], [6.058, 4.021, 14.406], [2.0, 4.022, 17.324], [2.014, 0.0, 17.325], [6.028, 4.021, 17.324], [6.014, 0.0, 17.324], [-0.001, 6.034, 17.333], [-0.001, 2.003, 17.302], [4.013, 6.017, 17.334], [4.013, 2.02, 17.302]]}, "structure_relaxed_in_r2scan": {"lattice_angstrom": [[8.028, 0.0, 0.0], [0.0, 8.028, 0.0], [0.006, -4.013, 34.557]], "species": ["Er", "Er", "As", "As", "As", "As", "Er", "Er", "As", "As", "Er", "Er", "Er", "Er", "As", "As", "Al", "Al", "As", "As", "As", "As", "Al", "Al", "Al", "Al", "As", "As", "As", "As", "Al", "Al", "Al", "Al", "As", "As", "As", "As", "Al", "Al", "Al", "Al", "As", "As", "As", "As", "Al", "Al", "Al", "Al", "As", "As", "As", "As", "Al", "Al", "Al", "Al", "As", "As", "As", "As", "Al", "Al", "Al", "Al", "As", "As", "As", "As", "Al", "Al", "As", "As", "As", "As", "Er", "Er", "Er", "Er", "Er", "Er", "Er", "Er", "As", "As", "As", "As", "Er", "Er", "Er", "Er", "As", "As", "As", "As"], "cartesian_positions_angstrom": [[4.006, 6.023, -14.418], [8.02, 6.026, -14.418], [2.006, 3.997, -14.396], [6.006, 3.997, -14.396], [1.993, 0.025, -14.396], [6.019, 0.025, -14.396], [8.02, 2.012, -14.374], [4.006, 2.011, -14.375], [4.007, 6.028, -11.574], [8.021, 6.02, -11.574], [2.001, 7.912, -11.514], [2.0, 4.136, -11.513], [6.014, 4.136, -11.513], [6.013, 7.912, -11.514], [4.008, 2.008, -11.234], [8.021, 2.012, -11.234], [2.015, 2.009, -9.269], [6.029, 2.01, -9.269], [2.003, 7.777, -8.562], [6.017, 4.269, -8.561], [2.007, 4.269, -8.561], [6.021, 7.777, -8.562], [4.013, 8.009, -7.128], [4.013, 4.033, -7.125], [-0.001, 8.01, -7.126], [8.027, 4.035, -7.128], [4.014, 6.021, -5.67], [4.013, 2.007, -5.702], [8.027, 6.022, -5.67], [8.027, 2.009, -5.702], [6.021, 2.007, -4.257], [6.021, 6.021, -4.257], [2.007, 2.007, -4.257], [2.007, 6.021, -4.257], [6.021, 4.014, -2.838], [6.021, 0.0, -2.838], [2.007, 4.014, -2.838], [2.007, 0.0, -2.838], [0.0, 0.0, -1.419], [0.0, 4.014, -1.419], [4.014, 0.0, -1.419], [4.014, 4.014, -1.419], [0.0, 2.007, 0.0], [0.0, 6.021, 0.0], [4.014, 2.007, 0.0], [4.014, 6.021, 0.0], [2.007, 6.021, 1.419], [2.007, 2.007, 1.419], [6.021, 6.021, 1.419], [6.021, 2.007, 1.419], [2.007, 0.0, 2.838], [2.007, 4.014, 2.838], [6.021, 0.0, 2.838], [6.021, 4.014, 2.838], [4.014, 4.014, 4.257], [4.014, 0.0, 4.257], [8.028, 4.014, 4.257], [8.028, 0.0, 4.257], [4.013, 6.016, 5.688], [4.013, 2.012, 5.689], [8.027, 6.026, 5.689], [8.027, 2.002, 5.688], [6.02, 2.007, 7.128], [2.006, 6.021, 7.128], [6.02, 6.021, 7.129], [2.006, 2.007, 7.129], [2.246, 8.028, 8.569], [6.26, 4.014, 8.569], [5.778, 0.0, 8.569], [1.764, 4.014, 8.569], [8.025, 8.023, 9.321], [4.012, 4.011, 9.321], [-0.002, 6.138, 11.409], [4.012, 2.124, 11.406], [4.012, 5.911, 11.409], [8.026, 1.898, 11.406], [2.108, 0.003, 11.512], [6.121, 4.02, 11.512], [5.916, 0.003, 11.512], [1.903, 4.02, 11.512], [4.012, 2.038, 14.359], [4.012, 6.001, 14.369], [-0.002, 1.987, 14.358], [-0.002, 6.051, 14.37], [5.982, 0.004, 14.384], [2.042, 0.005, 14.383], [1.968, 4.02, 14.384], [6.056, 4.02, 14.383], [2.004, 4.023, 17.272], [2.007, 0.001, 17.272], [6.021, 4.023, 17.272], [6.017, 0.001, 17.272], [-0.001, 6.037, 17.278], [-0.002, 2.0, 17.257], [4.012, 6.015, 17.278], [4.012, 2.024, 17.257]]}}, {"contact_face": "(100)", "contact_strains_percent": [-1.2, -1.2], "area_angstrom2": 80.6, "formula": "Al38As60Er25", "electron_barrier_eV": 1.33, "hole_barrier_eV": 0.66, "interface_energy_J_per_m2": 1.11, "k_mesh": [4, 4, 1], "largest_force_eV_per_angstrom": 0.034, "relaxation_settled": true, "thickest_mixed_layer_angstrom": 0.0, "contact_atoms": 50, "contact_atoms_over_3.6_angstrom_from_the_semiconductors": 30, "structure_from_the_learned_potential": {"lattice_angstrom": [[4.014, 8.028, 0.0], [-8.028, 4.014, 0.0], [-2.007, -2.004, 35.881]], "species": ["As", "As", "Er", "Er", "Er", "Er", "Er", "As", "As", "As", "Er", "Er", "As", "Er", "Er", "As", "As", "As", "As", "Er", "Al", "Al", "Al", "Al", "As", "As", "As", "As", "As", "Al", "Al", "Al", "Al", "Al", "As", "As", "As", "As", "As", "Al", "Al", "Al", "Al", "Al", "As", "As", "As", "As", "As", "Al", "Al", "Al", "Al", "Al", "As", "As", "As", "As", "As", "Al", "Al", "Al", "Al", "Al", "As", "As", "As", "As", "As", "Al", "Al", "Al", "Al", "Al", "As", "As", "As", "As", "As", "Al", "Al", "Al", "Al", "Al", "As", "As", "As", "As", "As", "Al", "Al", "Al", "Al", "Er", "As", "As", "As", "As", "Er", "Er", "As", "Er", "Er", "As", "As", "As", "Er", "Er", "Er", "Er", "Er", "As", "As", "Er", "Er", "Er", "Er", "Er", "As", "As", "As", "As", "As"], "cartesian_positions_angstrom": [[-0.417, 1.187, -15.129], [0.42, 6.843, -15.127], [0.002, 4.013, -15.047], [-4.78, 10.408, -15.003], [-3.244, 1.633, -15.004], [-5.626, 4.794, -14.976], [-2.398, 7.247, -14.976], [-2.825, 4.424, -14.933], [-5.2, 7.62, -14.932], [-2.004, 10.035, -14.948], [-0.382, 1.204, -12.346], [0.385, 6.816, -12.345], [0.003, 4.011, -12.211], [-2.788, 4.388, -12.011], [-5.237, 7.646, -12.005], [-5.643, 4.821, -11.915], [-2.382, 7.215, -11.914], [3.187, 6.434, -11.759], [0.829, 9.618, -11.758], [-2.007, 10.033, -10.934], [-6.828, 5.731, -9.735], [-1.203, 6.31, -9.736], [-1.558, 1.894, -9.688], [1.556, 6.136, -9.684], [-5.991, 7.925, -8.694], [-2.037, 4.116, -8.693], [-1.95, 8.258, -8.525], [-6.078, 3.784, -8.525], [2.006, 8.03, -8.228], [0.001, 4.013, -7.193], [-3.974, 7.984, -7.182], [-4.056, 4.054, -7.182], [-7.949, 3.93, -6.982], [-0.08, 8.109, -6.982], [0.006, 10.13, -5.646], [-4.014, 6.02, -5.71], [-4.021, 9.936, -5.646], [0.008, 2.023, -5.698], [-0.008, 6.004, -5.698], [2.007, 6.021, -4.257], [-2.007, 2.007, -4.257], [-2.007, 6.021, -4.257], [-2.007, 10.034, -4.257], [-6.021, 6.021, -4.257], [2.007, 8.028, -2.838], [-2.007, 4.014, -2.838], [-2.007, 8.028, -2.838], [-6.021, 4.014, -2.838], [2.007, 4.014, -2.838], [-4.014, 8.028, -1.419], [4.014, 8.028, -1.419], [0.0, 4.014, -1.419], [0.0, 8.028, -1.419], [-4.014, 4.014, -1.419], [-4.014, 10.034, 0.0], [0.0, 2.007, 0.0], [0.0, 6.021, 0.0], [-4.014, 2.007, 0.0], [-4.014, 6.021, 0.0], [-2.007, 6.021, 1.419], [-2.007, 10.034, 1.419], [-6.021, 6.021, 1.419], [2.007, 6.021, 1.419], [-2.007, 2.007, 1.419], [-2.007, 8.028, 2.838], [-6.021, 4.014, 2.838], [2.007, 4.014, 2.838], [2.007, 8.028, 2.838], [-2.007, 4.014, 2.838], [0.0, 4.014, 4.257], [0.0, 8.028, 4.257], [-4.014, 4.014, 4.257], [-4.014, 8.028, 4.257], [0.0, 0.0, 4.257], [0.001, 6.021, 5.712], [-3.998, 1.999, 5.698], [-3.917, 6.014, 5.645], [-4.11, 10.04, 5.645], [-0.016, 2.015, 5.698], [-5.937, 6.1, 6.982], [-2.091, 9.956, 6.982], [-1.966, 6.063, 7.18], [1.968, 5.982, 7.182], [-2.007, 2.006, 7.191], [-6.024, 4.015, 8.228], [-5.79, 7.971, 8.526], [-2.24, 8.084, 8.527], [-1.907, 4.043, 8.692], [1.904, 7.998, 8.695], [-4.131, 3.563, 9.684], [0.113, 0.459, 9.688], [0.288, 3.21, 9.733], [-0.29, 8.836, 9.735], [-4.014, 8.032, 10.936], [-3.598, 10.87, 11.757], [-4.432, 5.198, 11.756], [-1.199, 7.66, 11.915], [1.197, 4.396, 11.916], [-1.629, 4.803, 12.008], [1.63, 7.25, 12.01], [-2.007, 2.014, 12.208], [0.798, 1.63, 12.348], [-0.799, 10.423, 12.348], [-4.013, 8.034, 14.949], [-1.598, 4.84, 14.934], [1.599, 7.216, 14.935], [1.228, 4.414, 14.972], [-1.226, 7.641, 14.976], [-4.387, 5.258, 15.001], [-3.639, 10.81, 15.003], [-2.006, 2.013, 15.046], [-4.834, 2.433, 15.13], [-7.206, 5.61, 15.131], [-1.597, 4.83, 17.872], [-4.011, 8.031, 17.938], [1.602, 7.218, 17.874], [-4.824, 2.418, 18.005], [-7.212, 5.618, 18.007], [-1.199, 7.641, 17.933], [-3.62, 10.846, 17.95], [-2.005, 2.012, 17.941], [-4.404, 5.22, 17.949], [1.202, 4.411, 17.932]]}, "structure_relaxed_in_r2scan": {"lattice_angstrom": [[4.014, 8.028, 0.0], [-8.028, 4.014, 0.0], [-2.005, -2.004, 35.707]], "species": ["As", "As", "Er", "Er", "Er", "Er", "Er", "As", "As", "As", "Er", "Er", "As", "Er", "Er", "As", "As", "As", "As", "Er", "Al", "Al", "Al", "Al", "As", "As", "As", "As", "As", "Al", "Al", "Al", "Al", "Al", "As", "As", "As", "As", "As", "Al", "Al", "Al", "Al", "Al", "As", "As", "As", "As", "As", "Al", "Al", "Al", "Al", "Al", "As", "As", "As", "As", "As", "Al", "Al", "Al", "Al", "Al", "As", "As", "As", "As", "As", "Al", "Al", "Al", "Al", "Al", "As", "As", "As", "As", "As", "Al", "Al", "Al", "Al", "Al", "As", "As", "As", "As", "As", "Al", "Al", "Al", "Al", "Er", "As", "As", "As", "As", "Er", "Er", "As", "Er", "Er", "As", "As", "As", "Er", "Er", "Er", "Er", "Er", "As", "As", "Er", "Er", "Er", "Er", "Er", "As", "As", "As", "As", "As"], "cartesian_positions_angstrom": [[-0.418, 1.182, -15.054], [0.421, 6.845, -15.055], [0.002, 4.013, -14.988], [-4.78, 10.408, -14.973], [-3.244, 1.633, -14.972], [-5.627, 4.79, -14.939], [-2.397, 7.251, -14.94], [-2.826, 4.421, -14.884], [-5.198, 7.62, -14.884], [-2.005, 10.034, -14.866], [-0.384, 1.21, -12.329], [0.386, 6.816, -12.329], [0.001, 4.013, -12.144], [-2.787, 4.398, -12.038], [-5.239, 7.642, -12.038], [-5.646, 4.827, -11.904], [-2.38, 7.214, -11.905], [3.181, 6.428, -11.766], [0.834, 9.626, -11.766], [-2.006, 10.034, -10.933], [-6.815, 5.741, -9.746], [-1.213, 6.3, -9.747], [-1.573, 1.904, -9.694], [1.573, 6.123, -9.694], [-5.989, 7.917, -8.693], [-2.039, 4.124, -8.693], [-1.948, 8.264, -8.537], [-6.08, 3.777, -8.537], [2.007, 8.028, -8.244], [-0.0, 4.014, -7.183], [-3.965, 7.989, -7.183], [-4.063, 4.051, -7.183], [-7.954, 3.923, -6.989], [-0.074, 8.118, -6.989], [0.01, 10.132, -5.646], [-4.014, 6.02, -5.712], [-4.023, 9.936, -5.646], [0.009, 2.018, -5.699], [-0.009, 6.009, -5.699], [2.007, 6.021, -4.257], [-2.007, 2.007, -4.257], [-2.007, 6.021, -4.257], [-2.007, 10.034, -4.257], [-6.021, 6.021, -4.257], [2.007, 8.028, -2.838], [-2.007, 4.014, -2.838], [-2.007, 8.028, -2.838], [-6.021, 4.014, -2.838], [2.007, 4.014, -2.838], [-4.014, 8.028, -1.419], [4.014, 8.028, -1.419], [0.0, 4.014, -1.419], [0.0, 8.028, -1.419], [-4.014, 4.014, -1.419], [-4.014, 10.034, 0.0], [0.0, 2.007, 0.0], [0.0, 6.021, 0.0], [-4.014, 2.007, 0.0], [-4.014, 6.021, 0.0], [-2.007, 6.021, 1.419], [-2.007, 10.034, 1.419], [-6.021, 6.021, 1.419], [2.007, 6.021, 1.419], [-2.007, 2.007, 1.419], [-2.007, 8.028, 2.838], [-6.021, 4.014, 2.838], [2.007, 4.014, 2.838], [2.007, 8.028, 2.838], [-2.007, 4.014, 2.838], [0.0, 4.014, 4.257], [0.0, 8.028, 4.257], [-4.014, 4.014, 4.257], [-4.014, 8.028, 4.257], [0.0, 0.0, 4.257], [0.001, 6.021, 5.716], [-4.001, 1.998, 5.702], [-3.916, 6.011, 5.649], [-4.111, 10.044, 5.649], [-0.011, 2.016, 5.702], [-5.93, 6.094, 6.996], [-2.096, 9.962, 6.996], [-1.969, 6.069, 7.188], [1.971, 5.973, 7.189], [-2.006, 2.007, 7.188], [-6.021, 4.014, 8.254], [-5.785, 7.969, 8.545], [-2.24, 8.087, 8.545], [-1.897, 4.045, 8.701], [1.898, 7.997, 8.703], [-4.116, 3.581, 9.707], [0.104, 0.436, 9.708], [0.28, 3.223, 9.76], [-0.278, 8.822, 9.76], [-4.013, 8.03, 10.941], [-3.606, 10.871, 11.782], [-4.42, 5.191, 11.78], [-1.194, 7.657, 11.922], [1.196, 4.391, 11.921], [-1.62, 4.798, 12.06], [1.623, 7.25, 12.06], [-2.006, 2.011, 12.167], [0.798, 1.625, 12.348], [-0.795, 10.423, 12.348], [-4.012, 8.032, 14.896], [-1.598, 4.839, 14.908], [1.602, 7.21, 14.909], [1.233, 4.41, 14.965], [-1.228, 7.64, 14.966], [-4.385, 5.257, 15.0], [-3.638, 10.807, 15.001], [-2.005, 2.011, 15.013], [-4.836, 2.43, 15.078], [-7.201, 5.606, 15.077], [-1.597, 4.824, 17.81], [-4.01, 8.031, 17.872], [1.603, 7.224, 17.811], [-4.818, 2.417, 17.928], [-7.217, 5.618, 17.928], [-1.2, 7.636, 17.86], [-3.615, 10.842, 17.88], [-2.003, 2.01, 17.869], [-4.405, 5.22, 17.88], [1.206, 4.412, 17.86]]}}], "notes_on_the_results": {"notes": ["the search could add or remove atoms at the chemical potentials given, as if from a reservoir, and the interface energy includes what that gained; had the two crystals been their only source, with pure elements left over, the same cells would give 1.09 J/m², or less if those elements reacted in turn"]}, "run_times": ["structure search with the learned potential PET-MAD, 2 runs (96 to 123 atoms): 352 to 414 s each on 16 vCPUs (Intel Xeon).", "r²SCAN relaxation in our DFT code, 2 runs (96 to 123 atoms): 95 to 140 s each on 16 vCPUs (AMD EPYC).", "r²SCAN single point in our DFT code (96 atoms): 404 s on 16 vCPUs (AMD EPYC).", "r²SCAN single point in our DFT code (123 atoms): 235 s on 16 vCPUs (AMD EPYC)."]}